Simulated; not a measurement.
{"formula": "Sc3Au", "space_group": "Pnma", "property": "Mössbauer parameters", "of": {"nucleus": "197Au"}, "method": {"name": "r²SCAN", "program": "dft", "known_error": "Those of linear gold(I) were 11 to 38% too small, and those of square-planar gold(III) up to 1.9 mm/s off, most of all where the measured one is near zero."}, "notes": ["Spin–orbit coupling is left out, which can move the gradients at and beside Au. In our tests it moved some heavy elements' by next to nothing, and Bi's in Bi₂Se₃ by over half.", "The line was fitted to shifts from −1.47 to +2.45 mm/s, so one outside that range may be further off."], "values": {"sites": {"Au": {"isomer_shift_mm_per_s": null, "quadrupole_splitting_mm_per_s": 0.88, "Vzz_1e21_V_per_m2": 8.18, "asymmetry": 0.26, "Vzz_axis": "at 23° to its shortest bond (to Sc)"}}}, "structure": {"cell": {"a": 6.299, "b": 8.869, "c": 6.291}, "sites": [["Sc", "4c", 0.0091, 0.25, 0.0927], ["Sc", "8d", 0.221, 0.0492, 0.721], ["Au", "4c", 0.4585, 0.25, 0.987]], "relaxed_in": "r²SCAN", "starting_structure": "a calculated one from the Alexandria database"}, "ground_state": {"method": "r²SCAN", "program": "dft", "energy_above_hull_meV_per_atom": 30, "magnetic_order": null}, "notes_on_the_results": {"notes": ["The parameters are for atoms at rest. Velocities are for the γ ray of 77.3 keV. The splitting has the sign of eQVzz, for the ground level's tabulated quadrupole moment Q of +547 mb (Stone, IAEA, INDC(NDS)-0833, 2021).", "At Au the isomer shift comes out as +6.34 mm/s.", "By Löwdin's projections in the DFT code, Au's d orbitals hold 9.49 electrons, and dxy + dx²−y² − (dxz + dyz)/2 − dz² is 0.00, with z along the axis of Vzz. These counts move charge from anions to cations, so they compare only between sites with like neighbours, and to about 0.03 electron. A positive imbalance makes Vzz more positive, but uneven p orbitals, which aren't counted, often outweigh it.", "The isomer shift is against a source in Pt, from the density at the nucleus by a straight line that is fitted to the measured shifts of 12 sites. It misses those by nearly a fifth of their range, so the shift isn't given as a value."]}, "run_times": {"this_property": ["r²SCAN single point with electric field gradients (16 atoms, 490 k-points): 3.5 min on 4 vCPUs (Intel Xeon).", "r²SCAN single point with electric field gradients on a coarser k-mesh as a check (16 atoms, 240 k-points): 1.9 min on 4 vCPUs (Intel Xeon).", "r²SCAN single point (16 atoms, 240 k-points): 24 s on 16 vCPUs (AMD EPYC).", "Together these used 28 vCPU-minutes."]}}